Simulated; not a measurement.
{"formula": "Rb2NiF4", "space_group": "I4/mmm", "property": "Bader charges", "method": {"name": "r²SCAN+U (U = 2.4 eV on Ni), with Bader's analysis of the density", "program": "our DFT code", "known_error": "In our tests on over 100 crystals, our DFT code's and VASP's mean charges of an element differed by 0.01 e in the median, and by about 0.3 e at most, in perchlorates, where our DFT code's match a calculation with all the electrons."}, "notes": ["A Bader charge is not an oxidation state: in a salt it's usually smaller, and in an alloy it also counts how the atoms share the space.", "Our own script averages the atoms' charges, and gives any maximum of the density on a bond between two like atoms of a non-metal or metalloid to those atoms.", "The remaining notes are on the crystal's structure and ground state.", "In our tests on five chlorides and bromides, the gap in r²SCAN with a U was up to 1.5 eV too narrow. We have tested no fluoride, whose gap may be several eV too narrow.", "r²SCAN+U can choose the wrong magnetic order, or give one to a crystal that really has none."], "structure": {"cell": {"a": 4.09, "c": 13.699}, "sites": [["Rb", "4e", 0, 0, 0.3535], ["Ni", "2a", 0, 0, 0], ["F", "4c", 0, 0.5, 0], ["F", "4e", 0, 0, 0.1462]], "relaxed_in": "r²SCAN+U (U = 2.4 eV on Ni)", "starting_structure": "a calculated one from the Materials Project"}, "values": {"mean_charges_e": {"Rb": 0.9, "Ni": 1.48, "F": -0.82}, "mean_basin_volumes_Å3": {"Rb": 24.3, "Ni": 8.7, "F": 14.2}}, "ground_state": {"method": "r²SCAN+U", "program": "our DFT code", "energy_above_hull_meV_per_atom": 0, "magnetic_order": "antiferromagnetic"}, "run_times": {"this_property": ["Our DFT code, r²SCAN+U single point with Bader charges (14 atoms, 200 k-points, spin-polarised): 20 s on 16 vCPUs (AMD EPYC)."]}}